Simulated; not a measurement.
{"material": "amorphous Hf₀.₉Ga₀.₁O₁.₄₂N₀.₃₅ on 4H-SiC", "family": "amorphous insulators on GaN and silicon carbide", "design": {"channel": "4H-SiC", "host": "Hf", "guest": "Ga", "share": 0.1, "nitrogen": 0.2}, "what": "one periodic stack of amorphous Hf₀.₉Ga₀.₁O₁.₄₂N₀.₃₅ and 4H-SiC(0001), with two interfaces", "formula": "Ga4Hf35C120H24N16O64Si120", "method": "Quenched from the melt with the learned potential PET-MAD, and partly relaxed in r²SCAN with the channel's inner planes held. The barriers use this stack's line-up, HSE06 edges for the channel, and dielectric-dependent PBE0 edges for the vibrating glass. The channel is two mirrored halves, whose backs are capped with hydrogen and face each other across a gap.", "check_against_measurements": {"summary": "Barriers for holes were compared with 18 photoemission values from three groups, mostly of simple oxides on GaN. A change of insulator within one group's values was 0.63 eV off, against 1.03 eV for predicting no change, but among the metal oxides alone it was hardly better than predicting no change. Barriers for electrons failed the same check (1.6 eV off, no better than no change), and oxynitrides, the interface's own dipole and the other properties are unchecked.", "properties": {"barrier for holes": {"bar": "missed, with an error in a change of 0.63 eV, where 0.5 was allowed and predicting no change gives 1.03", "least_change_taken_as_resolved": "0.65 eV"}}, "failed": {"barrier for electrons": "an error in a change of 1.63 eV, against a bar of 0.50 and 1.60 for predicting no change"}}, "known_limit": "Against 12 measured cases on GaN and SiC, ten of this method's conduction edges were within about 0.8 eV, as often high as low. MgO's was about 3 eV too low, and that of an oxide of Al and Ti 1.5 eV too high. So a change in the barrier for electrons between insulators was no better than predicting none.", "caveats": ["By our own rule, a cell is partly crystallised if its cations' strongest Bragg peak is over half a perfect crystal's. Glassy ones have 0.15 to 0.4 of it, and some lie between.", "The hybrid's gaps of these glasses can miss those of real films by about 2 eV either way. Silica's is 9.9 eV against a measured 8.9 (Afanas'ev and Stesmans, 2000), and MgO's barriers on GaN are 2.3 eV for holes and 0.1 for electrons, against a measured 1.2 and 2.8 (Supardan and colleagues, 2019)."], "against_photoemission": "This very pair wasn't compared. In the check's HfO₂ on 4H-SiC, the insulator's conduction edge over the channel's valence edge is 0.23 eV above one group's measured value, and the barrier for holes is 0.57 eV above one group's measured value. Nitrogen moves the valence edge, and this design may miss by another amount.", "quench_ps": 13.8, "partly_crystallised": false, "strongest_bragg_peak_of_the_cations": 0.288, "barriers_ev": {"electrons": 0.985, "holes": 0.628}, "r2scan_gap_at_one_k_point_ev": 2.788, "largest_force_left_ev_angstrom": 0.055, "structure_from_learned_potential": {"lattice_angstrom": [[9.228, 5.328, 0.0], [-9.228, 5.328, 0.0], [0.0, 0.0, 46.25]], "sites_fractional": [["Si", 0.9988, 0.5055, 0.5947], ["Si", 0.1633, 0.8361, 0.5926], ["Si", 0.9964, 0.9985, 0.5926], ["Si", 0.164, 0.3334, 0.5938], ["Si", 0.3268, 0.6669, 0.5921], ["Si", 0.3319, 0.1724, 0.5915], ["Si", 0.4978, 0.5031, 0.591], ["Si", 0.6633, 0.8325, 0.5919], ["Si", 0.499, 0.0028, 0.591], ["Si", 0.6669, 0.3348, 0.5931], ["Si", 0.8268, 0.6658, 0.5932], ["Si", 0.8312, 0.1679, 0.5927], ["C", 0.1632, 0.6697, 0.5791], ["C", 0.331, 0.0023, 0.5791], ["C", 0.162, 0.1662, 0.5792], ["C", 0.3286, 0.5004, 0.5791], ["C", 0.4971, 0.8335, 0.579], ["C", 0.5005, 0.336, 0.5788], ["C", 0.6654, 0.6691, 0.5782], ["C", 0.8312, 0.0007, 0.5795], ["C", 0.666, 0.1681, 0.5787], ["C", 0.8319, 0.5022, 0.5799], ["C", 0.9959, 0.8325, 0.5795], ["C", 0.998, 0.3364, 0.5806], ["Si", 0.1656, 0.667, 0.5382], ["Si", 0.3327, 0.0001, 0.538], ["Si", 0.1655, 0.1665, 0.5381], ["Si", 0.332, 0.4999, 0.5381], ["Si", 0.4995, 0.8331, 0.5379], ["Si", 0.5005, 0.3338, 0.538], ["Si", 0.6669, 0.6672, 0.5377], ["Si", 0.8331, 0.0002, 0.5381], ["Si", 0.6669, 0.1672, 0.5379], ["Si", 0.8333, 0.5005, 0.5386], ["Si", 0.9992, 0.8329, 0.5382], ["Si", 0.9997, 0.3343, 0.5388], ["C", 0.1667, 0.5, 0.5246], ["C", 0.3333, 0.8333, 0.5246], ["C", 0.1667, 1.0, 0.5246], ["C", 0.3333, 0.3333, 0.5246], ["C", 0.5, 0.6667, 0.5246], ["C", 0.5, 0.1667, 0.5246], ["C", 0.6667, 0.5, 0.5246], ["C", 0.8333, 0.8333, 0.5246], ["C", 0.6667, 1.0, 0.5246], ["C", 0.8333, 0.3333, 0.5246], ["C", 0.0, 0.6667, 0.5246], ["C", 0.0, 0.1667, 0.5246], ["Si", 0.1667, 0.5, 0.4836], ["Si", 0.3333, 0.8333, 0.4836], ["Si", 0.1667, 1.0, 0.4836], ["Si", 0.3333, 0.3333, 0.4836], ["Si", 0.5, 0.6667, 0.4836], ["Si", 0.5, 0.1667, 0.4836], ["Si", 0.6667, 0.5, 0.4836], ["Si", 0.8333, 0.8333, 0.4836], ["Si", 0.6667, 1.0, 0.4836], ["Si", 0.8333, 0.3333, 0.4836], ["Si", 0.0, 0.6667, 0.4836], ["Si", 0.0, 0.1667, 0.4836], ["C", 0.1667, 0.6667, 0.47], ["C", 0.3333, 0.0, 0.47], ["C", 0.1667, 0.1667, 0.47], ["C", 0.3333, 0.5, 0.47], ["C", 0.5, 0.8333, 0.47], ["C", 0.5, 0.3333, 0.47], ["C", 0.6667, 0.6667, 0.47], ["C", 0.8333, 0.0, 0.47], ["C", 0.6667, 0.1667, 0.47], ["C", 0.8333, 0.5, 0.47], ["C", 0.0, 0.8333, 0.47], ["C", 0.0, 0.3333, 0.47], ["Si", 0.1667, 0.6667, 0.4292], ["Si", 0.3333, 0.0, 0.4292], ["Si", 0.1667, 0.1667, 0.4292], ["Si", 0.3333, 0.5, 0.4292], ["Si", 0.5, 0.8333, 0.4292], ["Si", 0.5, 0.3333, 0.4292], ["Si", 0.6667, 0.6667, 0.4292], ["Si", 0.8333, 0.0, 0.4292], ["Si", 0.6667, 0.1667, 0.4292], ["Si", 0.8333, 0.5, 0.4292], ["Si", 0.0, 0.8333, 0.4292], ["Si", 0.0, 0.3333, 0.4292], ["C", 1.0, 0.5, 0.4157], ["C", 0.1667, 0.8333, 0.4157], ["C", 0.0, 0.0, 0.4157], ["C", 0.1667, 0.3333, 0.4157], ["C", 0.3333, 0.6667, 0.4157], ["C", 0.3333, 0.1667, 0.4157], ["C", 0.5, 0.5, 0.4157], ["C", 0.6667, 0.8333, 0.4157], ["C", 0.5, 1.0, 0.4157], ["C", 0.6667, 0.3333, 0.4157], ["C", 0.8333, 0.6667, 0.4157], ["C", 0.8333, 0.1667, 0.4157], ["Si", 1.0, 0.5, 0.3748], ["Si", 0.1667, 0.8333, 0.3748], ["Si", 0.0, 0.0, 0.3748], ["Si", 0.1667, 0.3333, 0.3748], ["Si", 0.3333, 0.6667, 0.3748], ["Si", 0.3333, 0.1667, 0.3748], ["Si", 0.5, 0.5, 0.3748], ["Si", 0.6667, 0.8333, 0.3748], ["Si", 0.5, 1.0, 0.3748], ["Si", 0.6667, 0.3333, 0.3748], ["Si", 0.8333, 0.6667, 0.3748], ["Si", 0.8333, 0.1667, 0.3748], ["C", 0.1667, 0.6667, 0.3611], ["C", 0.3333, 0.0, 0.3611], ["C", 0.1667, 0.1667, 0.3611], ["C", 0.3333, 0.5, 0.3611], ["C", 0.5, 0.8333, 0.3611], ["C", 0.5, 0.3333, 0.3611], ["C", 0.6667, 0.6667, 0.3611], ["C", 0.8333, 0.0, 0.3611], ["C", 0.6667, 0.1667, 0.3611], ["C", 0.8333, 0.5, 0.3611], ["C", 0.0, 0.8333, 0.3611], ["C", 0.0, 0.3333, 0.3611], ["H", 0.1667, 0.6667, 0.338], ["H", 0.3333, 0.0, 0.338], ["H", 0.1667, 0.1667, 0.338], ["H", 0.3333, 0.5, 0.338], ["H", 0.5, 0.8333, 0.338], ["H", 0.5, 0.3333, 0.338], ["H", 0.6667, 0.6667, 0.338], ["H", 0.8333, 0.0, 0.338], ["H", 0.6667, 0.1667, 0.338], ["H", 0.8333, 0.5, 0.338], ["H", 0.0, 0.8333, 0.338], ["H", 0.0, 0.3333, 0.338], ["Si", 0.0054, 0.5024, 0.0009], ["Si", 0.169, 0.8352, 0.9996], ["Si", 0.9997, 0.9988, 0.9994], ["Si", 0.1688, 0.3352, 0.9979], ["Si", 0.3372, 0.6717, 0.9975], ["Si", 0.3412, 0.1694, 0.9985], ["Si", 0.5021, 0.5009, 0.9991], ["Si", 0.6703, 0.8332, 0.999], ["Si", 0.4987, 0.9962, 0.0017], ["Si", 0.6702, 0.3359, 0.0027], ["Si", 0.8362, 0.6705, 0.0017], ["Si", 0.8325, 0.1669, 0.0011], ["C", 0.1706, 0.6696, 0.0129], ["C", 0.3342, 0.001, 0.0138], ["C", 0.17, 0.168, 0.0114], ["C", 0.3343, 0.502, 0.0116], ["C", 0.5035, 0.8324, 0.0133], ["C", 0.5026, 0.3352, 0.0137], ["C", 0.6675, 0.6667, 0.0136], ["C", 0.8351, 0.001, 0.0132], ["C", 0.6659, 0.1663, 0.0141], ["C", 0.8377, 0.5029, 0.014], ["C", 0.003, 0.8356, 0.0139], ["C", 0.0024, 0.3338, 0.0133], ["Si", 0.1678, 0.6674, 0.0541], ["Si", 0.333, 0.0002, 0.0545], ["Si", 0.1673, 0.167, 0.0536], ["Si", 0.3333, 0.5005, 0.0535], ["Si", 0.5004, 0.8324, 0.0542], ["Si", 0.4998, 0.3335, 0.0546], ["Si", 0.6663, 0.6666, 0.0544], ["Si", 0.8337, 0.9999, 0.0543], ["Si", 0.6663, 0.1663, 0.055], ["Si", 0.8342, 0.5008, 0.055], ["Si", 0.0008, 0.8341, 0.0547], ["Si", 0.0011, 0.3334, 0.0544], ["C", 0.1667, 0.5, 0.0679], ["C", 0.3333, 0.8333, 0.0679], ["C", 0.1667, 1.0, 0.0679], ["C", 0.3333, 0.3333, 0.0679], ["C", 0.5, 0.6667, 0.0679], ["C", 0.5, 0.1667, 0.0679], ["C", 0.6667, 0.5, 0.0679], ["C", 0.8333, 0.8333, 0.0679], ["C", 0.6667, 1.0, 0.0679], ["C", 0.8333, 0.3333, 0.0679], ["C", 0.0, 0.6667, 0.0679], ["C", 0.0, 0.1667, 0.0679], ["Si", 0.1667, 0.5, 0.1089], ["Si", 0.3333, 0.8333, 0.1089], ["Si", 0.1667, 1.0, 0.1089], ["Si", 0.3333, 0.3333, 0.1089], ["Si", 0.5, 0.6667, 0.1089], ["Si", 0.5, 0.1667, 0.1089], ["Si", 0.6667, 0.5, 0.1089], ["Si", 0.8333, 0.8333, 0.1089], ["Si", 0.6667, 1.0, 0.1089], ["Si", 0.8333, 0.3333, 0.1089], ["Si", 0.0, 0.6667, 0.1089], ["Si", 0.0, 0.1667, 0.1089], ["C", 0.1667, 0.6667, 0.1225], ["C", 0.3333, 0.0, 0.1225], ["C", 0.1667, 0.1667, 0.1225], ["C", 0.3333, 0.5, 0.1225], ["C", 0.5, 0.8333, 0.1225], ["C", 0.5, 0.3333, 0.1225], ["C", 0.6667, 0.6667, 0.1225], ["C", 0.8333, 0.0, 0.1225], ["C", 0.6667, 0.1667, 0.1225], ["C", 0.8333, 0.5, 0.1225], ["C", 0.0, 0.8333, 0.1225], ["C", 0.0, 0.3333, 0.1225], ["Si", 0.1667, 0.6667, 0.1633], ["Si", 0.3333, 0.0, 0.1633], ["Si", 0.1667, 0.1667, 0.1633], ["Si", 0.3333, 0.5, 0.1633], ["Si", 0.5, 0.8333, 0.1633], ["Si", 0.5, 0.3333, 0.1633], ["Si", 0.6667, 0.6667, 0.1633], ["Si", 0.8333, 0.0, 0.1633], ["Si", 0.6667, 0.1667, 0.1633], ["Si", 0.8333, 0.5, 0.1633], ["Si", 0.0, 0.8333, 0.1633], ["Si", 0.0, 0.3333, 0.1633], ["C", 1.0, 0.5, 0.1768], ["C", 0.1667, 0.8333, 0.1768], ["C", 0.0, 0.0, 0.1768], ["C", 0.1667, 0.3333, 0.1768], ["C", 0.3333, 0.6667, 0.1768], ["C", 0.3333, 0.1667, 0.1768], ["C", 0.5, 0.5, 0.1768], ["C", 0.6667, 0.8333, 0.1768], ["C", 0.5, 1.0, 0.1768], ["C", 0.6667, 0.3333, 0.1768], ["C", 0.8333, 0.6667, 0.1768], ["C", 0.8333, 0.1667, 0.1768], ["Si", 1.0, 0.5, 0.2178], ["Si", 0.1667, 0.8333, 0.2178], ["Si", 0.0, 0.0, 0.2178], ["Si", 0.1667, 0.3333, 0.2178], ["Si", 0.3333, 0.6667, 0.2178], ["Si", 0.3333, 0.1667, 0.2178], ["Si", 0.5, 0.5, 0.2178], ["Si", 0.6667, 0.8333, 0.2178], ["Si", 0.5, 1.0, 0.2178], ["Si", 0.6667, 0.3333, 0.2178], ["Si", 0.8333, 0.6667, 0.2178], ["Si", 0.8333, 0.1667, 0.2178], ["C", 0.1667, 0.6667, 0.2314], ["C", 0.3333, 0.0, 0.2314], ["C", 0.1667, 0.1667, 0.2314], ["C", 0.3333, 0.5, 0.2314], ["C", 0.5, 0.8333, 0.2314], ["C", 0.5, 0.3333, 0.2314], ["C", 0.6667, 0.6667, 0.2314], ["C", 0.8333, 0.0, 0.2314], ["C", 0.6667, 0.1667, 0.2314], ["C", 0.8333, 0.5, 0.2314], ["C", 0.0, 0.8333, 0.2314], ["C", 0.0, 0.3333, 0.2314], ["H", 0.1667, 0.6667, 0.2545], ["H", 0.3333, 0.0, 0.2545], ["H", 0.1667, 0.1667, 0.2545], ["H", 0.3333, 0.5, 0.2545], ["H", 0.5, 0.8333, 0.2545], ["H", 0.5, 0.3333, 0.2545], ["H", 0.6667, 0.6667, 0.2545], ["H", 0.8333, 0.0, 0.2545], ["H", 0.6667, 0.1667, 0.2545], ["H", 0.8333, 0.5, 0.2545], ["H", 0.0, 0.8333, 0.2545], ["H", 0.0, 0.3333, 0.2545], ["O", 0.3412, 0.9162, 0.8458], ["Hf", 0.7137, 0.2219, 0.6598], ["Hf", 0.6381, 0.2695, 0.8213], ["Hf", 0.4751, 0.4617, 0.8275], ["Hf", 0.8389, 0.0072, 0.6583], ["O", 0.4972, 0.004, 0.627], ["O", 0.5523, 0.8156, 0.7878], ["O", 0.302, 0.9651, 0.913], ["O", 0.9814, 0.9826, 0.6293], ["O", 0.8402, 0.5765, 0.7441], ["O", 0.1671, 0.3246, 0.6288], ["Hf", 0.5343, 0.639, 0.7675], ["O", 0.8242, 0.1714, 0.9656], ["O", 0.7922, 0.4709, 0.8482], ["Hf", 0.5146, 0.9308, 0.8218], ["Ga", 0.0209, 0.0283, 0.7682], ["Hf", 0.7306, 0.0336, 0.8791], ["O", 0.1336, 0.5396, 0.6931], ["O", 0.434, 0.3908, 0.6747], ["Hf", 0.322, 0.2766, 0.765], ["O", 0.6912, 0.5302, 0.6924], ["O", 0.8735, 0.3772, 0.9165], ["O", 0.6833, 0.3416, 0.9659], ["N", 0.359, 0.1732, 0.9608], ["N", 0.6199, 0.1209, 0.8513], ["Hf", 0.8201, 0.3861, 0.755], ["O", 0.6792, 0.3289, 0.6281], ["O", 0.3413, 0.6922, 0.9625], ["O", 0.4679, 0.2317, 0.7896], ["O", 0.3346, 0.8873, 0.7918], ["N", 0.5685, 0.0347, 0.909], ["Hf", 0.5179, 0.6867, 0.8757], ["N", 0.0167, 0.7483, 0.6857], ["Hf", 0.1939, 0.6793, 0.7665], ["N", 0.6329, 0.8663, 0.847], ["N", 0.3539, 0.6412, 0.7451], ["O", 0.9234, 0.137, 0.9091], ["O", 0.2118, 0.1973, 0.9128], ["O", 0.6888, 0.7596, 0.7388], ["O", 0.0578, 0.7, 0.8007], ["Hf", 0.8399, 0.5037, 0.9422], ["O", 0.3659, 0.4464, 0.7908], ["Hf", 0.2191, 0.2561, 0.6647], ["Hf", 0.6509, 0.4623, 0.8807], ["Hf", 0.8427, 0.6185, 0.8169], ["N", 0.4966, 0.301, 0.8494], ["O", 0.9971, 0.9062, 0.7352], ["N", 0.8554, 0.9754, 0.7883], ["O", 0.6864, 0.8298, 0.964], ["Hf", 0.4344, 0.0967, 0.8743], ["O", 0.9931, 0.9807, 0.9634], ["O", 0.8169, 0.6722, 0.6292], ["Hf", 0.1758, 0.0079, 0.9395], ["Hf", 0.0632, 0.0752, 0.881], ["O", 0.1829, 0.0431, 0.7884], ["O", 0.1227, 0.2118, 0.7521], ["O", 0.8523, 0.3319, 0.6896], ["Hf", 0.4461, 0.0612, 0.7625], ["O", 0.5057, 0.5177, 0.6255], ["O", 0.8034, 0.8149, 0.6757], ["O", 0.3754, 0.5447, 0.8474], ["O", 0.3785, 0.7198, 0.8983], ["Hf", 0.1643, 0.9305, 0.712], ["Hf", 0.8084, 0.8074, 0.9334], ["Ga", 0.9689, 0.8167, 0.6517], ["Hf", 0.4063, 0.8055, 0.7158], ["O", 0.1575, 0.8471, 0.629], ["N", 0.4815, 0.6815, 0.6839], ["O", 0.8239, 0.1569, 0.6288], ["O", 0.0423, 0.4862, 0.7487], ["O", 0.1589, 0.3335, 0.9617], ["N", 0.9191, 0.0821, 0.8552], ["O", 0.5506, 0.9782, 0.7361], ["Hf", 0.0182, 0.3349, 0.7125], ["O", 0.698, 0.8383, 0.9026], ["O", 0.6575, 0.8316, 0.6284], ["O", 0.6622, 0.0087, 0.6727], ["N", 0.3298, 0.852, 0.6763], ["O", 0.4973, 0.5148, 0.901], ["O", 0.8416, 0.6731, 0.9658], ["Hf", 0.3466, 0.0375, 0.6542], ["O", 0.2075, 0.0486, 0.8572], ["O", 0.1728, 0.8458, 0.9638], ["N", 0.5268, 0.2872, 0.9091], ["N", 0.2517, 0.8347, 0.7374], ["Hf", 0.8266, 0.7113, 0.7181], ["N", 0.4654, 0.4442, 0.7373], ["Hf", 0.1727, 0.9115, 0.8206], ["O", 0.7904, 0.6116, 0.9127], ["Hf", 0.1259, 0.6576, 0.6634], ["O", 0.6529, 0.5851, 0.7981], ["O", 0.9483, 0.8275, 0.831], ["O", 0.0012, 0.4988, 0.9649], ["Hf", 0.483, 0.8236, 0.6529], ["O", 0.5006, 0.4911, 0.964], ["Hf", 0.5268, 0.333, 0.7093], ["Hf", 0.9739, 0.2853, 0.9378], ["O", 0.3435, 0.1357, 0.7332], ["O", 0.2146, 0.3599, 0.7011], ["O", 0.4917, 0.9896, 0.9662], ["Hf", 0.3887, 0.8399, 0.9298], ["O", 0.0099, 0.526, 0.6298], ["N", 0.6287, 0.1037, 0.7911], ["O", 0.8535, 0.2078, 0.7432], ["O", 0.33, 0.1781, 0.6268], ["Ga", 0.3777, 0.5255, 0.7127], ["Hf", 0.5514, 0.1636, 0.939], ["Hf", 0.3987, 0.3576, 0.9307], ["O", 0.6218, 0.267, 0.7384], ["Ga", 0.8339, 0.9366, 0.8277], ["O", 0.3205, 0.6786, 0.6277], ["Hf", 0.6065, 0.6023, 0.6615], ["Hf", 0.7193, 0.016, 0.7652], ["N", 0.2042, 0.0646, 0.6776], ["O", 0.6495, 0.6087, 0.8533], ["O", 0.5235, 0.1806, 0.6776], ["O", 0.9885, 0.1663, 0.6809], ["O", 0.9993, 0.9122, 0.9099], ["O", 0.8047, 0.4222, 0.7959]]}, "structure_after_r2scan": {"lattice_angstrom": [[9.228, 5.328, 0.0], [-9.228, 5.328, 0.0], [0.0, 0.0, 46.25]], "sites_fractional": [["Si", 0.9989, 0.503, 0.5944], ["Si", 0.1637, 0.8338, 0.5925], ["Si", 0.9972, 0.9964, 0.5926], ["Si", 0.1648, 0.3315, 0.594], ["Si", 0.3269, 0.6649, 0.5922], ["Si", 0.332, 0.1704, 0.5918], ["Si", 0.4981, 0.5015, 0.5913], ["Si", 0.664, 0.8309, 0.5919], ["Si", 0.4999, 0.0009, 0.5913], ["Si", 0.6674, 0.3329, 0.5931], ["Si", 0.8271, 0.6634, 0.593], ["Si", 0.8322, 0.1656, 0.5927], ["C", 0.1637, 0.6678, 0.579], ["C", 0.3318, 0.0009, 0.5793], ["C", 0.1627, 0.1646, 0.5792], ["C", 0.3292, 0.4991, 0.5792], ["C", 0.4974, 0.8318, 0.579], ["C", 0.5005, 0.3344, 0.5791], ["C", 0.6655, 0.6671, 0.5782], ["C", 0.8321, 0.9989, 0.5794], ["C", 0.6666, 0.1663, 0.5787], ["C", 0.832, 0.5002, 0.5796], ["C", 0.9964, 0.8307, 0.5794], ["C", 0.9987, 0.3344, 0.5805], ["Si", 0.1658, 0.6666, 0.5382], ["Si", 0.3329, 0.9999, 0.5381], ["Si", 0.1656, 0.1662, 0.5383], ["Si", 0.332, 0.4996, 0.5383], ["Si", 0.4995, 0.8327, 0.538], ["Si", 0.5005, 0.3335, 0.5382], ["Si", 0.6668, 0.6668, 0.5378], ["Si", 0.8333, 0.9999, 0.5382], ["Si", 0.667, 0.1669, 0.5381], ["Si", 0.8332, 0.5001, 0.5386], ["Si", 0.9992, 0.8325, 0.5383], ["Si", 0.9998, 0.3338, 0.5389], ["C", 0.1667, 0.5, 0.5246], ["C", 0.3333, 0.8333, 0.5246], ["C", 0.1667, 1.0, 0.5246], ["C", 0.3333, 0.3333, 0.5246], ["C", 0.5, 0.6667, 0.5246], ["C", 0.5, 0.1667, 0.5246], ["C", 0.6667, 0.5, 0.5246], ["C", 0.8333, 0.8333, 0.5246], ["C", 0.6667, 1.0, 0.5246], ["C", 0.8333, 0.3333, 0.5246], ["C", 0.0, 0.6667, 0.5246], ["C", 0.0, 0.1667, 0.5246], ["Si", 0.1667, 0.5, 0.4836], ["Si", 0.3333, 0.8333, 0.4836], ["Si", 0.1667, 1.0, 0.4836], ["Si", 0.3333, 0.3333, 0.4836], ["Si", 0.5, 0.6667, 0.4836], ["Si", 0.5, 0.1667, 0.4836], ["Si", 0.6667, 0.5, 0.4836], ["Si", 0.8333, 0.8333, 0.4836], ["Si", 0.6667, 1.0, 0.4836], ["Si", 0.8333, 0.3333, 0.4836], ["Si", 0.0, 0.6667, 0.4836], ["Si", 0.0, 0.1667, 0.4836], ["C", 0.1667, 0.6667, 0.47], ["C", 0.3333, 0.0, 0.47], ["C", 0.1667, 0.1667, 0.47], ["C", 0.3333, 0.5, 0.47], ["C", 0.5, 0.8333, 0.47], ["C", 0.5, 0.3333, 0.47], ["C", 0.6667, 0.6667, 0.47], ["C", 0.8333, 0.0, 0.47], ["C", 0.6667, 0.1667, 0.47], ["C", 0.8333, 0.5, 0.47], ["C", 0.0, 0.8333, 0.47], ["C", 0.0, 0.3333, 0.47], ["Si", 0.1667, 0.6667, 0.4292], ["Si", 0.3333, 0.0, 0.4292], ["Si", 0.1667, 0.1667, 0.4292], ["Si", 0.3333, 0.5, 0.4292], ["Si", 0.5, 0.8333, 0.4292], ["Si", 0.5, 0.3333, 0.4292], ["Si", 0.6667, 0.6667, 0.4292], ["Si", 0.8333, 0.0, 0.4292], ["Si", 0.6667, 0.1667, 0.4292], ["Si", 0.8333, 0.5, 0.4292], ["Si", 0.0, 0.8333, 0.4292], ["Si", 0.0, 0.3333, 0.4292], ["C", 1.0, 0.5, 0.4157], ["C", 0.1667, 0.8333, 0.4157], ["C", 0.0, 0.0, 0.4157], ["C", 0.1667, 0.3333, 0.4157], ["C", 0.3333, 0.6667, 0.4157], ["C", 0.3333, 0.1667, 0.4157], ["C", 0.5, 0.5, 0.4157], ["C", 0.6667, 0.8333, 0.4157], ["C", 0.5, 1.0, 0.4157], ["C", 0.6667, 0.3333, 0.4157], ["C", 0.8333, 0.6667, 0.4157], ["C", 0.8333, 0.1667, 0.4157], ["Si", 1.0, 0.5, 0.3748], ["Si", 0.1667, 0.8333, 0.3748], ["Si", 0.0, 0.0, 0.3748], ["Si", 0.1667, 0.3333, 0.3748], ["Si", 0.3333, 0.6667, 0.3748], ["Si", 0.3333, 0.1667, 0.3748], ["Si", 0.5, 0.5, 0.3748], ["Si", 0.6667, 0.8333, 0.3748], ["Si", 0.5, 1.0, 0.3748], ["Si", 0.6667, 0.3333, 0.3748], ["Si", 0.8333, 0.6667, 0.3748], ["Si", 0.8333, 0.1667, 0.3748], ["C", 0.1667, 0.6667, 0.3611], ["C", 0.3333, 0.0, 0.3611], ["C", 0.1667, 0.1667, 0.3611], ["C", 0.3333, 0.5, 0.3611], ["C", 0.5, 0.8333, 0.3611], ["C", 0.5, 0.3333, 0.3611], ["C", 0.6667, 0.6667, 0.3611], ["C", 0.8333, 0.0, 0.3611], ["C", 0.6667, 0.1667, 0.3611], ["C", 0.8333, 0.5, 0.3611], ["C", 0.0, 0.8333, 0.3611], ["C", 0.0, 0.3333, 0.3611], ["H", 0.1667, 0.6667, 0.338], ["H", 0.3333, 0.0, 0.338], ["H", 0.1667, 0.1667, 0.338], ["H", 0.3333, 0.5, 0.338], ["H", 0.5, 0.8333, 0.338], ["H", 0.5, 0.3333, 0.338], ["H", 0.6667, 0.6667, 0.338], ["H", 0.8333, 0.0, 0.338], ["H", 0.6667, 0.1667, 0.338], ["H", 0.8333, 0.5, 0.338], ["H", 0.0, 0.8333, 0.338], ["H", 0.0, 0.3333, 0.338], ["Si", 0.0071, 0.5006, 0.0009], ["Si", 0.1681, 0.8325, 0.0003], ["Si", 0.0008, 0.9974, 0.9992], ["Si", 0.1681, 0.3322, 0.9989], ["Si", 0.3378, 0.6713, 0.9978], ["Si", 0.3364, 0.1661, 0.9992], ["Si", 0.5003, 0.4975, 0.9987], ["Si", 0.6707, 0.8322, 0.9984], ["Si", 0.5002, 0.9987, 0.0001], ["Si", 0.6673, 0.3346, 0.0023], ["Si", 0.8349, 0.6691, 0.0024], ["Si", 0.8322, 0.1654, 0.0008], ["C", 0.1702, 0.6673, 0.0133], ["C", 0.3347, 0.9988, 0.0137], ["C", 0.1675, 0.1656, 0.0127], ["C", 0.3342, 0.5011, 0.0118], ["C", 0.5048, 0.8343, 0.0127], ["C", 0.5009, 0.3332, 0.014], ["C", 0.666, 0.665, 0.0135], ["C", 0.8354, 0.0002, 0.0128], ["C", 0.6667, 0.1664, 0.0137], ["C", 0.8378, 0.5013, 0.0138], ["C", 0.0021, 0.8339, 0.0142], ["C", 0.0011, 0.3317, 0.0134], ["Si", 0.1677, 0.6669, 0.0542], ["Si", 0.3335, 0.9997, 0.0543], ["Si", 0.1666, 0.1663, 0.0538], ["Si", 0.3335, 0.5003, 0.0535], ["Si", 0.5008, 0.8331, 0.0538], ["Si", 0.4995, 0.3331, 0.0545], ["Si", 0.6657, 0.6662, 0.0543], ["Si", 0.8337, 0.9999, 0.0541], ["Si", 0.6661, 0.1661, 0.0547], ["Si", 0.8343, 0.5004, 0.0548], ["Si", 0.0007, 0.834, 0.0547], ["Si", 0.0004, 0.3329, 0.0544], ["C", 0.1667, 0.5, 0.0679], ["C", 0.3333, 0.8333, 0.0679], ["C", 0.1667, 1.0, 0.0679], ["C", 0.3333, 0.3333, 0.0679], ["C", 0.5, 0.6667, 0.0679], ["C", 0.5, 0.1667, 0.0679], ["C", 0.6667, 0.5, 0.0679], ["C", 0.8333, 0.8333, 0.0679], ["C", 0.6667, 1.0, 0.0679], ["C", 0.8333, 0.3333, 0.0679], ["C", 0.0, 0.6667, 0.0679], ["C", 0.0, 0.1667, 0.0679], ["Si", 0.1667, 0.5, 0.1089], ["Si", 0.3333, 0.8333, 0.1089], ["Si", 0.1667, 1.0, 0.1089], ["Si", 0.3333, 0.3333, 0.1089], ["Si", 0.5, 0.6667, 0.1089], ["Si", 0.5, 0.1667, 0.1089], ["Si", 0.6667, 0.5, 0.1089], ["Si", 0.8333, 0.8333, 0.1089], ["Si", 0.6667, 1.0, 0.1089], ["Si", 0.8333, 0.3333, 0.1089], ["Si", 0.0, 0.6667, 0.1089], ["Si", 0.0, 0.1667, 0.1089], ["C", 0.1667, 0.6667, 0.1225], ["C", 0.3333, 0.0, 0.1225], ["C", 0.1667, 0.1667, 0.1225], ["C", 0.3333, 0.5, 0.1225], ["C", 0.5, 0.8333, 0.1225], ["C", 0.5, 0.3333, 0.1225], ["C", 0.6667, 0.6667, 0.1225], ["C", 0.8333, 0.0, 0.1225], ["C", 0.6667, 0.1667, 0.1225], ["C", 0.8333, 0.5, 0.1225], ["C", 0.0, 0.8333, 0.1225], ["C", 0.0, 0.3333, 0.1225], ["Si", 0.1667, 0.6667, 0.1633], ["Si", 0.3333, 0.0, 0.1633], ["Si", 0.1667, 0.1667, 0.1633], ["Si", 0.3333, 0.5, 0.1633], ["Si", 0.5, 0.8333, 0.1633], ["Si", 0.5, 0.3333, 0.1633], ["Si", 0.6667, 0.6667, 0.1633], ["Si", 0.8333, 0.0, 0.1633], ["Si", 0.6667, 0.1667, 0.1633], ["Si", 0.8333, 0.5, 0.1633], ["Si", 0.0, 0.8333, 0.1633], ["Si", 0.0, 0.3333, 0.1633], ["C", 1.0, 0.5, 0.1768], ["C", 0.1667, 0.8333, 0.1768], ["C", 0.0, 0.0, 0.1768], ["C", 0.1667, 0.3333, 0.1768], ["C", 0.3333, 0.6667, 0.1768], ["C", 0.3333, 0.1667, 0.1768], ["C", 0.5, 0.5, 0.1768], ["C", 0.6667, 0.8333, 0.1768], ["C", 0.5, 1.0, 0.1768], ["C", 0.6667, 0.3333, 0.1768], ["C", 0.8333, 0.6667, 0.1768], ["C", 0.8333, 0.1667, 0.1768], ["Si", 1.0, 0.5, 0.2178], ["Si", 0.1667, 0.8333, 0.2178], ["Si", 0.0, 0.0, 0.2178], ["Si", 0.1667, 0.3333, 0.2178], ["Si", 0.3333, 0.6667, 0.2178], ["Si", 0.3333, 0.1667, 0.2178], ["Si", 0.5, 0.5, 0.2178], ["Si", 0.6667, 0.8333, 0.2178], ["Si", 0.5, 1.0, 0.2178], ["Si", 0.6667, 0.3333, 0.2178], ["Si", 0.8333, 0.6667, 0.2178], ["Si", 0.8333, 0.1667, 0.2178], ["C", 0.1667, 0.6667, 0.2314], ["C", 0.3333, 0.0, 0.2314], ["C", 0.1667, 0.1667, 0.2314], ["C", 0.3333, 0.5, 0.2314], ["C", 0.5, 0.8333, 0.2314], ["C", 0.5, 0.3333, 0.2314], ["C", 0.6667, 0.6667, 0.2314], ["C", 0.8333, 0.0, 0.2314], ["C", 0.6667, 0.1667, 0.2314], ["C", 0.8333, 0.5, 0.2314], ["C", 0.0, 0.8333, 0.2314], ["C", 0.0, 0.3333, 0.2314], ["H", 0.1667, 0.6667, 0.2545], ["H", 0.3333, 0.0, 0.2545], ["H", 0.1667, 0.1667, 0.2545], ["H", 0.3333, 0.5, 0.2545], ["H", 0.5, 0.8333, 0.2545], ["H", 0.5, 0.3333, 0.2545], ["H", 0.6667, 0.6667, 0.2545], ["H", 0.8333, 0.0, 0.2545], ["H", 0.6667, 0.1667, 0.2545], ["H", 0.8333, 0.5, 0.2545], ["H", 0.0, 0.8333, 0.2545], ["H", 0.0, 0.3333, 0.2545], ["O", 0.35, 0.8965, 0.8465], ["Hf", 0.714, 0.2145, 0.659], ["Hf", 0.6477, 0.2506, 0.8217], ["Hf", 0.486, 0.4428, 0.8286], ["Hf", 0.8397, 0.9994, 0.6583], ["O", 0.5005, 0.0007, 0.6272], ["O", 0.5609, 0.7999, 0.7879], ["O", 0.2974, 0.9383, 0.9119], ["O", 0.9835, 0.9791, 0.6292], ["O", 0.8474, 0.565, 0.7439], ["O", 0.1684, 0.3219, 0.6289], ["Hf", 0.5433, 0.6238, 0.7683], ["O", 0.8236, 0.1695, 0.9645], ["O", 0.8043, 0.4479, 0.849], ["Hf", 0.5215, 0.9106, 0.8219], ["Ga", 0.0298, 0.0108, 0.7692], ["Hf", 0.7409, 0.0133, 0.8769], ["O", 0.1325, 0.5311, 0.692], ["O", 0.4363, 0.3821, 0.6749], ["Hf", 0.3307, 0.2638, 0.766], ["O", 0.6932, 0.5193, 0.693], ["O", 0.8428, 0.3429, 0.9201], ["O", 0.6785, 0.3445, 0.9662], ["N", 0.3375, 0.1653, 0.9627], ["N", 0.6283, 0.0992, 0.8514], ["Hf", 0.8241, 0.3732, 0.7549], ["O", 0.6793, 0.326, 0.628], ["O", 0.344, 0.6946, 0.9632], ["O", 0.4735, 0.2148, 0.7908], ["O", 0.3405, 0.8668, 0.7924], ["N", 0.5763, 0.0067, 0.9069], ["Hf", 0.5252, 0.6631, 0.8776], ["N", 0.0201, 0.7419, 0.685], ["Hf", 0.1979, 0.6635, 0.7666], ["N", 0.6381, 0.8413, 0.847], ["N", 0.3582, 0.6286, 0.7455], ["O", 0.9365, 0.1371, 0.9089], ["O", 0.2311, 0.193, 0.9112], ["O", 0.6942, 0.745, 0.7388], ["O", 0.0639, 0.6792, 0.8017], ["Hf", 0.8452, 0.5059, 0.9447], ["O", 0.3773, 0.4337, 0.792], ["Hf", 0.2208, 0.2489, 0.6645], ["Hf", 0.6648, 0.4411, 0.8817], ["Hf", 0.8493, 0.5989, 0.8181], ["N", 0.5074, 0.2815, 0.8506], ["O", 0.0052, 0.8931, 0.7353], ["N", 0.8617, 0.9586, 0.7883], ["O", 0.6901, 0.8302, 0.9635], ["Hf", 0.441, 0.0769, 0.8752], ["O", 0.9968, 0.9771, 0.9633], ["O", 0.817, 0.6669, 0.6289], ["Hf", 0.1835, 0.9968, 0.9394], ["Hf", 0.0795, 0.0673, 0.8805], ["O", 0.1911, 0.0199, 0.7887], ["O", 0.1319, 0.1962, 0.7546], ["O", 0.8504, 0.322, 0.6892], ["Hf", 0.4484, 0.0436, 0.7632], ["O", 0.5044, 0.516, 0.6258], ["O", 0.8049, 0.8078, 0.6756], ["O", 0.383, 0.5165, 0.8501], ["O", 0.3861, 0.696, 0.9004], ["Hf", 0.1729, 0.9205, 0.7119], ["Hf", 0.8183, 0.8054, 0.934], ["Ga", 0.9676, 0.8085, 0.6517], ["Hf", 0.4111, 0.7934, 0.7162], ["O", 0.1594, 0.843, 0.6289], ["N", 0.4833, 0.6725, 0.684], ["O", 0.8255, 0.1516, 0.6286], ["O", 0.0457, 0.4736, 0.7478], ["O", 0.1522, 0.3245, 0.9633], ["N", 0.9302, 0.0638, 0.8545], ["O", 0.5556, 0.9644, 0.7369], ["Hf", 0.0187, 0.3278, 0.7112], ["O", 0.7072, 0.8243, 0.9024], ["O", 0.6596, 0.8308, 0.6281], ["O", 0.6643, 0.0023, 0.6726], ["N", 0.3337, 0.847, 0.6769], ["O", 0.5195, 0.4966, 0.9018], ["O", 0.8382, 0.6693, 0.9665], ["Hf", 0.3463, 0.0303, 0.654], ["O", 0.2161, 0.0302, 0.8573], ["O", 0.1664, 0.8362, 0.9648], ["N", 0.5455, 0.2599, 0.9107], ["N", 0.2573, 0.8226, 0.7381], ["Hf", 0.8339, 0.6996, 0.718], ["N", 0.467, 0.4299, 0.7375], ["Hf", 0.1807, 0.8902, 0.8211], ["O", 0.809, 0.6041, 0.9125], ["Hf", 0.1299, 0.6515, 0.6625], ["O", 0.6632, 0.5699, 0.7984], ["O", 0.9565, 0.8093, 0.8312], ["O", 0.0077, 0.4949, 0.9646], ["Hf", 0.4852, 0.8167, 0.6532], ["O", 0.5001, 0.4849, 0.9638], ["Hf", 0.529, 0.3191, 0.7092], ["Hf", 0.9859, 0.2833, 0.9375], ["O", 0.35, 0.1221, 0.7339], ["O", 0.2157, 0.3517, 0.7014], ["O", 0.5066, 0.0054, 0.9642], ["Hf", 0.3988, 0.8342, 0.9289], ["O", 0.0085, 0.5213, 0.6294], ["N", 0.6338, 0.0858, 0.7912], ["O", 0.8589, 0.1956, 0.743], ["O", 0.3288, 0.1727, 0.6271], ["Ga", 0.3801, 0.5138, 0.7137], ["Hf", 0.6373, 0.1659, 0.935], ["Hf", 0.4178, 0.3328, 0.9319], ["O", 0.6261, 0.2571, 0.7385], ["Ga", 0.8419, 0.9139, 0.8275], ["O", 0.32, 0.6759, 0.6278], ["Hf", 0.6055, 0.5903, 0.6622], ["Hf", 0.7279, 0.003, 0.765], ["N", 0.2117, 0.0625, 0.6787], ["O", 0.6628, 0.5871, 0.8534], ["O", 0.5256, 0.1722, 0.6772], ["O", 0.9915, 0.159, 0.6802], ["O", 0.0062, 0.9076, 0.91], ["O", 0.8096, 0.4059, 0.7958]]}, "definitions": "The barrier for holes is the channel's valence edge less the insulator's, and that for electrons is the insulator's conduction edge less the channel's. By our own rule, the glass's valence edge passes over one filled level for every 20 anions, which in oxides usually puts it 0.2 to 0.7 eV under the highest, and with nitrogen can put it further. Its conduction edge passes over up to as many empty levels that are spread over fewer than ten atoms.", "run_times": ["r²SCAN and HSE06 on the channel's crystal (8 atoms): 8 s on 16 vCPUs (Intel Xeon).", "melt, quench and vibrations of the glass with PET-MAD, 6 runs (108 atoms): 1,229 to 2,431 s each on 4 vCPUs (AMD EPYC, Intel Xeon).", "r²SCAN relaxation of the glass in the DFT code, 6 runs (108 atoms): 190 to 1,023 s each on 16 vCPUs (AMD EPYC, Intel Xeon).", "levels of the glass in the DFT code, once with HSE06 and twice with dielectric-dependent PBE0, 6 runs (108 atoms): 527 to 1,532 s each on 16 vCPUs (AMD EPYC, Intel Xeon).", "melt and quench of the insulator on the channel with PET-MAD, 10 runs (287 atoms): 1,191 to 4,056 s each on 16 vCPUs (AMD EPYC).", "r²SCAN relaxation of the stack in the DFT code, 10 runs (383 atoms): 319 to 854 s each on 16 vCPUs (AMD EPYC, Intel Xeon)."]}